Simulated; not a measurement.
{"material": "amorphous Si₀.₈Ti₀.₂O₂ on monolayer MoTe₂", "family": "amorphous insulators on monolayer channels", "design": {"channel": "MoTe2", "host": "Si", "guest": "Ti", "share": 0.2, "nitrogen": 0}, "what": "one periodic stack of amorphous Si₀.₈Ti₀.₂O₂ and monolayer MoTe₂, with two interfaces", "formula": "Mo12Ti10H8O104Si40Te24", "method": "A stack is periodic, with one perfect trigonal prismatic sheet of 12 formula units between the two faces of a film of the insulator. The film was melted and quenched alone by the learned potential PET-MAD, with every mass set to 25 u, and four hydrogens on each face, which extra anions balance (two H₂O in an oxide). Restraints kept it within 21 Å, the anions apart, and each hydrogen on an anion near its face. That potential, with D3's dispersion, laid the sheet on the film and set the stack's height. Then r²SCAN+rVV10 relaxed its atoms for up to about eight steps at Γ, and r²SCAN at one other k-point lined up the sheet and the film's middle by the potentials at their atoms. The insulator's edges are medians over 6 cells of the glass alone, which PET-MAD quenched and r²SCAN relaxed. They are from PBE0 with 1/ε∞ of exact exchange, in one snapshot of PET-MAD's zero-point and 300 K vibrations. The sheet is cut from the 2H crystal, as r²SCAN+rVV10 relaxes that. Its edges are the free sheet's in HSE06, each moved as spin–orbit coupling moves r²SCAN's. The code is our DFT code, but for the crystal, the spin–orbit shifts and the glass's ε∞, which are VASP's.", "check_against_measurements": {"summary": "This method failed its check, against 20 barriers for holes by photoemission on MoS₂ and WS₂ of one or more layers. A change of insulator was 1.31 eV off (root mean square), where 0.5 was allowed and predicting no change gives 1.28. The values were 1.0 eV off, and the worst, one each of TiO₂ and ZnO, 2.5 eV. Three changes of channel on silica were 0.95 eV off, against 0.57. Six conduction edges by internal photoemission were from 0.4 eV too low to 1.4 eV too high. These figures are from before hydrogen was tethered to the anions in the melt. The channel's gap, which the barrier for electrons subtracts, is unchecked, as are the density, the permittivity and the bonds.", "properties": {}}, "caveats": ["The barriers rest on the dipoles of the film's faces, which the potential and the assumed amount of hydrogen set, and the standard errors leave that out. The potential feels no long-range field, and nothing keeps a film unpolarised. So a stack's barriers are for the film's middle, between faces whose own can differ by 2 eV. An insulator that is grown on a sheet may meet it quite differently, and its screening of the sheet's gap isn't included.", "A stack has a gap if r²SCAN gives it over 0.3 eV at its one k-point. The others are averaged in, and the mean is unsound if they are the majority.", "By our own rule, a cell is partly crystallised if its cations' strongest Bragg peak is over half a perfect crystal's. Glassy ones have 0.15 to 0.4 of it, and some lie between.", "The hybrid's gaps of these glasses can miss those of real films by about 2 eV either way. Silica's is 9.9 eV against a measured 8.9 (Afanas'ev and Stesmans, 2000).", "The quick quench leaves defects in some films, such as molecules of water, or silicon with under four anions."], "against_photoemission": "This very pair wasn't compared. In the check's SiO₂ on multilayer MoTe₂, the insulator's conduction edge over the channel's valence edge is 0.28 eV below one group's measured value. This design may miss by another amount.", "this_stack": {"electron_barrier_ev": 1.737, "hole_barrier_ev": 4.648, "r2scan_gap_at_one_k_point_ev": 1.033}, "mean_of_all_stacks": {"electron_barrier_ev": 1.187, "hole_barrier_ev": 5.197, "percent_with_a_gap": 50.0}, "partly_crystallised": false, "strongest_bragg_peak_of_the_cations": 0.164, "closest_pair_across_without_hydrogen": {"atoms": "Te–O", "angstrom": 3.3}, "hydrogens_on_no_anion": 0, "oxygens_with_two_or_more_hydrogens": 0, "silicons_with_under_four_anions": 1, "quench_ps": 13.8, "structure_from_learned_potential": {"lattice_angstrom": [[12.271, 0.0, 0.0], [-6.135, 10.627, 0.0], [0.0, 0.0, 27.815]], "sites_fractional": [["Mo", 0.168, 0.6416, 0.0628], ["Te", 0.8364, 0.3094, 0.9979], ["Te", 0.8342, 0.3076, 0.1272], ["Mo", 0.3354, 0.9748, 0.0612], ["Te", 0.0017, 0.6411, 0.9974], ["Te", 0.0016, 0.6427, 0.1269], ["Mo", 0.1683, 0.1412, 0.0619], ["Te", 0.834, 0.8081, 0.9972], ["Te", 0.8366, 0.8103, 0.1273], ["Mo", 0.3344, 0.4748, 0.0635], ["Te", 0.0017, 0.1424, 0.9977], ["Te", 0.003, 0.1417, 0.1267], ["Mo", 0.5015, 0.8079, 0.0627], ["Te", 0.1681, 0.4748, 0.9986], ["Te", 0.1681, 0.4756, 0.128], ["Mo", 0.5019, 0.3085, 0.0624], ["Te", 0.1673, 0.9745, 0.9967], ["Te", 0.1678, 0.9726, 0.125], ["Mo", 0.6697, 0.6431, 0.0635], ["Te", 0.3351, 0.3085, 0.9985], ["Te", 0.3347, 0.3073, 0.1271], ["Mo", 0.8356, 0.9752, 0.0622], ["Te", 0.5024, 0.64, 0.9997], ["Te", 0.5019, 0.6424, 0.128], ["Mo", 0.6687, 0.1422, 0.0618], ["Te", 0.3346, 0.8066, 0.9975], ["Te", 0.3353, 0.8095, 0.127], ["Mo", 0.8359, 0.4756, 0.0626], ["Te", 0.5024, 0.1428, 0.9972], ["Te", 0.5013, 0.1407, 0.1261], ["Mo", 0.0004, 0.8074, 0.0614], ["Te", 0.6691, 0.4766, 0.9984], ["Te", 0.6685, 0.4746, 0.1272], ["Mo", 0.002, 0.3089, 0.063], ["Te", 0.6681, 0.9742, 0.9977], ["Te", 0.6683, 0.9755, 0.1262], ["Si", 0.1508, 0.8764, 0.641], ["Ti", 0.7275, 0.0504, 0.7529], ["O", 0.2766, 0.102, 0.3141], ["O", 0.1552, 0.7625, 0.4265], ["O", 0.8154, 0.5815, 0.5618], ["O", 0.9002, 0.3629, 0.7727], ["O", 0.0204, 0.7803, 0.7841], ["O", 0.1796, 0.0166, 0.8198], ["O", 0.0096, 0.5428, 0.5781], ["O", 0.6187, 0.8791, 0.2497], ["O", 0.6166, 0.5016, 0.5008], ["Si", 0.3147, 0.7932, 0.683], ["Si", 0.9722, 0.7456, 0.7277], ["O", 0.1384, 0.513, 0.7276], ["Si", 0.1779, 0.7529, 0.4825], ["Si", 0.6892, 0.0183, 0.4428], ["O", 0.4414, 0.6257, 0.5023], ["Ti", 0.527, 0.5614, 0.4679], ["O", 0.0534, 0.3702, 0.833], ["O", 0.3588, 0.7799, 0.2726], ["O", 0.2237, 0.7962, 0.6412], ["O", 0.8301, 0.5307, 0.796], ["O", 0.8653, 0.5201, 0.3051], ["O", 0.2503, 0.8283, 0.3407], ["O", 0.5554, 0.1773, 0.7069], ["O", 0.9859, 0.6193, 0.7201], ["Si", 0.8267, 0.0397, 0.5248], ["O", 0.7069, 0.2467, 0.6263], ["O", 0.7505, 0.9181, 0.7356], ["Si", 0.1553, 0.833, 0.3793], ["O", 0.1904, 0.2715, 0.5753], ["Si", 0.1831, 0.2727, 0.7272], ["Si", 0.2574, 0.3113, 0.6272], ["O", 0.6496, 0.4772, 0.3468], ["O", 0.5671, 0.0181, 0.7671], ["O", 0.4547, 0.8246, 0.5524], ["O", 0.4442, 0.1383, 0.2479], ["Ti", 0.9556, 0.9442, 0.4663], ["O", 0.6596, 0.306, 0.2875], ["Si", 0.6214, 0.0226, 0.3463], ["Si", 0.7974, 0.4051, 0.7656], ["Si", 0.1743, 0.9494, 0.5405], ["Ti", 0.524, 0.5113, 0.3622], ["Ti", 0.9655, 0.6426, 0.8327], ["O", 0.6187, 0.3278, 0.5561], ["O", 0.019, 0.7778, 0.3511], ["O", 0.2484, 0.3556, 0.2428], ["O", 0.6463, 0.7038, 0.7784], ["O", 0.2403, 0.4843, 0.3201], ["O", 0.6273, 0.6637, 0.4172], ["O", 0.8036, 0.808, 0.3392], ["Si", 0.0949, 0.5155, 0.8447], ["O", 0.7445, 0.0688, 0.3115], ["O", 0.344, 0.4674, 0.906], ["Si", 0.116, 0.5015, 0.5835], ["O", 0.7615, 0.3835, 0.7091], ["O", 0.1492, 0.2907, 0.483], ["O", 0.9667, 0.758, 0.8725], ["O", 0.0528, 0.2463, 0.7546], ["O", 0.0368, 0.9965, 0.3431], ["O", 0.7603, 0.1614, 0.7047], ["O", 0.2316, 0.7613, 0.7325], ["O", 0.4094, 0.2198, 0.8133], ["Si", 0.5723, 0.1604, 0.2734], ["O", 0.7237, 0.9213, 0.4163], ["Si", 0.3613, 0.6873, 0.5267], ["O", 0.259, 0.6032, 0.567], ["Ti", 0.6686, 0.7931, 0.3738], ["O", 0.2285, 0.1114, 0.224], ["O", 0.075, 0.5498, 0.3568], ["O", 0.644, 0.111, 0.237], ["O", 0.657, 0.3072, 0.7933], ["Si", 0.5983, 0.2038, 0.5845], ["Si", 0.3381, 0.1296, 0.6133], ["O", 0.6372, 0.5843, 0.8608], ["O", 0.4124, 0.421, 0.3155], ["O", 0.8028, 0.1091, 0.4785], ["O", 0.6807, 0.5206, 0.2552], ["Si", 0.1129, 0.6216, 0.7411], ["O", 0.9985, 0.0025, 0.8849], ["O", 0.7039, 0.9836, 0.559], ["Si", 0.9302, 0.5649, 0.537], ["O", 0.5763, 0.0914, 0.5483], ["O", 0.2406, 0.9102, 0.2549], ["O", 0.0651, 0.3276, 0.3799], ["O", 0.8797, 0.8877, 0.8026], ["O", 0.2747, 0.7002, 0.485], ["Ti", 0.2577, 0.5159, 0.6801], ["O", 0.4742, 0.7161, 0.8911], ["Si", 0.5406, 0.327, 0.7959], ["Si", 0.7072, 0.4613, 0.5292], ["O", 0.8432, 0.1433, 0.7998], ["O", 0.28, 0.0858, 0.5598], ["Ti", 0.1131, 0.2404, 0.421], ["O", 0.5676, 0.9454, 0.4773], ["O", 0.0634, 0.3824, 0.5472], ["O", 0.5591, 0.8682, 0.3457], ["O", 0.4724, 0.1407, 0.6157], ["O", 0.2024, 0.9785, 0.3946], ["O", 0.4281, 0.5639, 0.8203], ["O", 0.2425, 0.8848, 0.5119], ["O", 0.9622, 0.1378, 0.5457], ["O", 0.8384, 0.7443, 0.7263], ["Si", 0.284, 0.1067, 0.7823], ["O", 0.9171, 0.831, 0.4192], ["O", 0.0361, 0.6713, 0.5032], ["Si", 0.1853, 0.075, 0.3598], ["Ti", 0.4891, 0.7533, 0.2852], ["O", 0.1217, 0.4684, 0.6385], ["O", 0.4389, 0.4499, 0.4207], ["O", 0.0834, 0.9655, 0.5033], ["Si", 0.3296, 0.4628, 0.2825], ["Si", 0.3679, 0.5815, 0.8695], ["Si", 0.7134, 0.4547, 0.2994], ["Si", 0.5667, 0.5839, 0.8112], ["Ti", 0.013, 0.9066, 0.8376], ["Si", 0.5705, 0.9594, 0.5359], ["O", 0.4166, 0.5982, 0.2558], ["O", 0.3588, 0.2643, 0.6279], ["Si", 0.0986, 0.4334, 0.3396], ["Si", 0.0052, 0.5416, 0.3047], ["O", 0.5327, 0.0693, 0.3206], ["O", 0.3313, 0.4601, 0.6356], ["O", 0.285, 0.4192, 0.7291], ["O", 0.2484, 0.0236, 0.6517], ["O", 0.8225, 0.4501, 0.5023], ["Si", 0.4725, 0.0388, 0.731], ["Si", 0.6976, 0.2432, 0.6841], ["O", 0.4328, 0.9334, 0.6899], ["Si", 0.2966, 0.0606, 0.2616], ["Si", 0.092, 0.2706, 0.5374], ["O", 0.8426, 0.0757, 0.2257], ["O", 0.2342, 0.1822, 0.7504], ["O", 0.5404, 0.6635, 0.3344], ["Si", 0.9412, 0.852, 0.3615], ["O", 0.5539, 0.4577, 0.7841], ["O", 0.0072, 0.4095, 0.2913], ["Si", 0.7814, 0.8151, 0.759], ["O", 0.238, 0.5831, 0.8633], ["O", 0.0955, 0.61, 0.8008], ["Si", 0.2363, 0.7922, 0.2845], ["Si", 0.7122, 0.0312, 0.2548], ["O", 0.3518, 0.039, 0.7553], ["O", 0.0951, 0.8649, 0.5872], ["O", 0.218, 0.2038, 0.3866], ["Si", 0.9668, 0.2805, 0.7881], ["O", 0.998, 0.5402, 0.8761], ["O", 0.0501, 0.8373, 0.6841], ["O", 0.1537, 0.236, 0.6703], ["O", 0.8296, 0.9149, 0.5065], ["O", 0.9919, 0.0846, 0.4327], ["O", 0.1027, 0.6644, 0.2727], ["O", 0.3549, 0.6886, 0.6757], ["O", 0.6588, 0.0855, 0.3988], ["H", 0.1379, 0.0657, 0.2248], ["H", 0.6945, 0.502, 0.2229], ["H", 0.9091, 0.1574, 0.2358], ["H", 0.2575, 0.2817, 0.2409], ["H", 0.4458, 0.7616, 0.9108], ["H", 0.2772, 0.3848, 0.8974], ["H", 0.6574, 0.6501, 0.8839], ["H", 0.9366, 0.0283, 0.8816]]}, "structure_after_r2scan": {"lattice_angstrom": [[12.271, 0.0, 0.0], [-6.135, 10.627, 0.0], [0.0, 0.0, 27.815]], "sites_fractional": [["Mo", 0.1824, 0.6243, 0.0627], ["Te", 0.8509, 0.2898, 0.9973], ["Te", 0.8484, 0.2886, 0.1279], ["Mo", 0.351, 0.9555, 0.0612], ["Te", 0.016, 0.6224, 0.9973], ["Te", 0.0159, 0.6231, 0.1274], ["Mo", 0.1846, 0.1241, 0.062], ["Te", 0.8487, 0.7893, 0.9971], ["Te", 0.8508, 0.7903, 0.128], ["Mo", 0.3501, 0.4553, 0.0627], ["Te", 0.0164, 0.1241, 0.9984], ["Te", 0.0182, 0.1223, 0.127], ["Mo", 0.5146, 0.7872, 0.0622], ["Te", 0.1811, 0.4556, 0.9992], ["Te", 0.1831, 0.4573, 0.1274], ["Mo", 0.5147, 0.2884, 0.0617], ["Te", 0.182, 0.9555, 0.9972], ["Te", 0.183, 0.9541, 0.1251], ["Mo", 0.685, 0.6249, 0.0631], ["Te", 0.3494, 0.2898, 0.9971], ["Te", 0.3506, 0.2897, 0.1271], ["Mo", 0.8507, 0.9553, 0.0626], ["Te", 0.5179, 0.6208, 0.9989], ["Te", 0.5164, 0.6225, 0.1278], ["Mo", 0.6835, 0.1245, 0.0618], ["Te", 0.3489, 0.7879, 0.9975], ["Te", 0.35, 0.7903, 0.1273], ["Mo", 0.8518, 0.4555, 0.0624], ["Te", 0.5169, 0.1235, 0.9967], ["Te", 0.5155, 0.1222, 0.1261], ["Mo", 0.0137, 0.7873, 0.0618], ["Te", 0.6845, 0.4572, 0.9983], ["Te", 0.683, 0.4548, 0.1262], ["Mo", 0.0144, 0.2888, 0.0634], ["Te", 0.6831, 0.9554, 0.998], ["Te", 0.6816, 0.9554, 0.1257], ["Si", 0.1494, 0.8831, 0.6405], ["Ti", 0.727, 0.0547, 0.7508], ["O", 0.2748, 0.1064, 0.3151], ["O", 0.1453, 0.7633, 0.4274], ["O", 0.8125, 0.5856, 0.5629], ["O", 0.8968, 0.3674, 0.7718], ["O", 0.0198, 0.7843, 0.7829], ["O", 0.1793, 0.0193, 0.8178], ["O", 0.0048, 0.5443, 0.5792], ["O", 0.6149, 0.8822, 0.2513], ["O", 0.617, 0.5099, 0.5005], ["Si", 0.3123, 0.7985, 0.6823], ["Si", 0.9705, 0.7502, 0.727], ["O", 0.1355, 0.5177, 0.7265], ["Si", 0.1745, 0.7599, 0.4831], ["Si", 0.6844, 0.0211, 0.4431], ["O", 0.4383, 0.6329, 0.5028], ["Ti", 0.5247, 0.5683, 0.4682], ["O", 0.0496, 0.3731, 0.8316], ["O", 0.3548, 0.7839, 0.2737], ["O", 0.2213, 0.8018, 0.6403], ["O", 0.8276, 0.5364, 0.7943], ["O", 0.8592, 0.5237, 0.3044], ["O", 0.2462, 0.8294, 0.3424], ["O", 0.5557, 0.1818, 0.704], ["O", 0.9848, 0.6244, 0.7187], ["Si", 0.8228, 0.0448, 0.5251], ["O", 0.7068, 0.2532, 0.6245], ["O", 0.7506, 0.9234, 0.7332], ["Si", 0.1506, 0.836, 0.38], ["O", 0.1876, 0.2772, 0.5753], ["Si", 0.1812, 0.278, 0.7269], ["Si", 0.2564, 0.3178, 0.6268], ["O", 0.6458, 0.4834, 0.3471], ["O", 0.5678, 0.0246, 0.7653], ["O", 0.4505, 0.8297, 0.5536], ["O", 0.4398, 0.1417, 0.2485], ["Ti", 0.9516, 0.9509, 0.4661], ["O", 0.6536, 0.3067, 0.2905], ["Si", 0.6145, 0.0233, 0.3469], ["Si", 0.7943, 0.41, 0.7645], ["Si", 0.1721, 0.9583, 0.5399], ["Ti", 0.5188, 0.5145, 0.3627], ["Ti", 0.9625, 0.6463, 0.8324], ["O", 0.6163, 0.333, 0.5548], ["O", 0.0151, 0.7824, 0.3514], ["O", 0.2343, 0.3555, 0.2469], ["O", 0.645, 0.7103, 0.7772], ["O", 0.2362, 0.4924, 0.3222], ["O", 0.6255, 0.6704, 0.419], ["O", 0.8, 0.8123, 0.3395], ["Si", 0.0919, 0.5185, 0.8441], ["O", 0.739, 0.0702, 0.3131], ["O", 0.3425, 0.4619, 0.9017], ["Si", 0.1124, 0.5043, 0.5835], ["O", 0.7609, 0.3887, 0.7076], ["O", 0.1477, 0.2943, 0.483], ["O", 0.967, 0.764, 0.8707], ["O", 0.0498, 0.2517, 0.753], ["O", 0.0342, 0.0019, 0.3441], ["O", 0.7614, 0.1671, 0.7028], ["O", 0.2303, 0.7661, 0.7319], ["O", 0.4073, 0.2262, 0.8123], ["Si", 0.567, 0.1621, 0.2742], ["O", 0.7215, 0.9262, 0.4165], ["Si", 0.3577, 0.6934, 0.5273], ["O", 0.2549, 0.6077, 0.5672], ["Ti", 0.6648, 0.7969, 0.3738], ["O", 0.2222, 0.1142, 0.2252], ["O", 0.0665, 0.5527, 0.3581], ["O", 0.6416, 0.1151, 0.2385], ["O", 0.6537, 0.3126, 0.7918], ["Si", 0.5969, 0.2097, 0.5834], ["Si", 0.3375, 0.1364, 0.613], ["O", 0.635, 0.5942, 0.8609], ["O", 0.4045, 0.4236, 0.3175], ["O", 0.7968, 0.1137, 0.479], ["O", 0.669, 0.5171, 0.2553], ["Si", 0.1109, 0.6269, 0.7406], ["O", 0.0051, 0.0104, 0.8831], ["O", 0.7008, 0.9894, 0.5599], ["Si", 0.9278, 0.5702, 0.5383], ["O", 0.5738, 0.0967, 0.5473], ["O", 0.2355, 0.9136, 0.2568], ["O", 0.06, 0.3314, 0.3804], ["O", 0.8782, 0.8922, 0.8013], ["O", 0.2721, 0.7081, 0.4857], ["Ti", 0.2554, 0.5212, 0.6798], ["O", 0.47, 0.7129, 0.8926], ["Si", 0.539, 0.3351, 0.7963], ["Si", 0.7059, 0.4679, 0.5291], ["O", 0.8397, 0.147, 0.7979], ["O", 0.2788, 0.094, 0.5595], ["Ti", 0.1098, 0.2448, 0.4207], ["O", 0.564, 0.9454, 0.4781], ["O", 0.0607, 0.3873, 0.5462], ["O", 0.5528, 0.8688, 0.3471], ["O", 0.4714, 0.1466, 0.6147], ["O", 0.1986, 0.9817, 0.3955], ["O", 0.4265, 0.5745, 0.8187], ["O", 0.2401, 0.8946, 0.5106], ["O", 0.9592, 0.1431, 0.5455], ["O", 0.837, 0.7493, 0.725], ["Si", 0.284, 0.1128, 0.7813], ["O", 0.9142, 0.8365, 0.4197], ["O", 0.0354, 0.6806, 0.5064], ["Si", 0.1831, 0.0791, 0.3603], ["Ti", 0.4845, 0.7564, 0.2856], ["O", 0.1186, 0.4679, 0.638], ["O", 0.4354, 0.4562, 0.4224], ["O", 0.0812, 0.9768, 0.5035], ["Si", 0.322, 0.466, 0.2842], ["Si", 0.3638, 0.5812, 0.8692], ["Si", 0.7067, 0.4562, 0.2994], ["Si", 0.5647, 0.5925, 0.8111], ["Ti", 0.0126, 0.9122, 0.8361], ["Si", 0.5672, 0.9635, 0.5365], ["O", 0.4119, 0.6001, 0.2574], ["O", 0.3581, 0.271, 0.6277], ["Si", 0.0931, 0.4385, 0.3406], ["Si", 0.9991, 0.5452, 0.3053], ["O", 0.5255, 0.0689, 0.321], ["O", 0.3308, 0.4665, 0.6351], ["O", 0.2831, 0.4249, 0.7288], ["O", 0.2481, 0.0301, 0.6512], ["O", 0.8222, 0.4577, 0.5025], ["Si", 0.4732, 0.0453, 0.7294], ["Si", 0.6986, 0.249, 0.6825], ["O", 0.4311, 0.938, 0.6888], ["Si", 0.2918, 0.0643, 0.2619], ["Si", 0.0895, 0.2753, 0.537], ["O", 0.8397, 0.0767, 0.2275], ["O", 0.2323, 0.1878, 0.7497], ["O", 0.5362, 0.6661, 0.3358], ["Si", 0.938, 0.8572, 0.3618], ["O", 0.5527, 0.4656, 0.7847], ["O", 0.0028, 0.4141, 0.2921], ["Si", 0.7801, 0.8203, 0.7577], ["O", 0.2336, 0.583, 0.8637], ["O", 0.0945, 0.6144, 0.8002], ["Si", 0.2323, 0.796, 0.2858], ["Si", 0.7097, 0.035, 0.2558], ["O", 0.3534, 0.0475, 0.7535], ["O", 0.0939, 0.8732, 0.5866], ["O", 0.2157, 0.2076, 0.3877], ["Si", 0.963, 0.2846, 0.7869], ["O", 0.9927, 0.5418, 0.8743], ["O", 0.0494, 0.8437, 0.6837], ["O", 0.153, 0.2429, 0.6698], ["O", 0.8249, 0.92, 0.5065], ["O", 0.985, 0.0902, 0.4322], ["O", 0.0986, 0.6684, 0.2742], ["O", 0.3515, 0.6934, 0.674], ["O", 0.6504, 0.0864, 0.3997], ["H", 0.1335, 0.0602, 0.2196], ["H", 0.6825, 0.5004, 0.2226], ["H", 0.9072, 0.1608, 0.2341], ["H", 0.2467, 0.2845, 0.2414], ["H", 0.4448, 0.752, 0.9169], ["H", 0.268, 0.3817, 0.8968], ["H", 0.6369, 0.6457, 0.8874], ["H", 0.9346, 0.0206, 0.8915]]}, "definitions": "The barrier for holes is the channel's valence edge less the insulator's, and that for electrons is the insulator's conduction edge less the channel's. By our own rule, the glass's valence edge passes over one filled level for every 20 anions, which in oxides usually puts it 0.2 to 0.7 eV under the highest, and with nitrogen can put it further. Its conduction edge passes over up to as many empty levels that are spread over fewer than ten atoms.", "run_times": ["r²SCAN and HSE06 on the channel in our DFT code, 2 runs (3 to 12 atoms): 17 to 235 s each on 16 vCPUs (AMD EPYC, Intel Xeon).", "melt, quench and vibrations of the glass with PET-MAD, 6 runs (120 atoms): 1,881 to 2,859 s each on 4 vCPUs (AMD EPYC).", "r²SCAN relaxation of the glass in our DFT code, 6 runs (120 atoms): 203 to 392 s each on 16 vCPUs (AMD EPYC).", "levels of the glass in our DFT code, once with HSE06 and twice with dielectric-dependent PBE0, 6 runs (120 atoms): 291 to 526 s each on 16 vCPUs (AMD EPYC, Intel Xeon).", "melt and quench of the film with PET-MAD, 16 runs (162 atoms): 2,437 to 8,293 s each on 4 vCPUs (AMD EPYC).", "relaxation of the sheet on the film with PET-MAD and D3, 16 runs (198 atoms): 532 to 1,060 s each on 4 vCPUs (AMD EPYC).", "r²SCAN+rVV10 relaxation of the stack in our DFT code, 16 runs (198 atoms): 106 to 205 s each on 16 vCPUs (AMD EPYC, Intel Xeon)."]}